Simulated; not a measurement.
{"formula": "Pd6Bi2P", "space_group": "Fm-3m", "property": "Bader charges", "method": {"name": "r²SCAN, with Bader's analysis of the density", "program": "our DFT code", "known_error": "In our tests on over 100 crystals, our DFT code's and VASP's mean charges of an element differed by 0.01 e in the median, and by about 0.3 e at most, in perchlorates, where our DFT code's match a calculation with all the electrons."}, "notes": ["A Bader charge is not an oxidation state: in a salt it's usually smaller, and in an alloy it also counts how the atoms share the space.", "Our own script averages the atoms' charges, and gives any maximum of the density on a bond between two like atoms of a non-metal or metalloid to those atoms.", "Electrons between the atoms, as in an electride, count as an atom's unless the density has a maximum there.", "The values leave out spin–orbit coupling."], "values": {"mean_charges_e": {"Pd": -0.23, "Bi": 0.6, "P": 0.18}, "mean_basin_volumes_Å3": {"Pd": 17.4, "Bi": 21.8, "P": 11.8}}, "structure": {"cell": {"a": 8.617}, "sites": [["Pd", "24e", 0.2645, 0, 0], ["Bi", "8c", 0.25, 0.25, 0.25], ["P", "4a", 0, 0, 0]], "relaxed_in": "r²SCAN", "starting_structure": "a calculated one from the Alexandria database"}, "ground_state": {"method": "r²SCAN", "program": "our DFT code", "energy_above_hull_meV_per_atom": 64, "magnetic_order": "none"}, "run_times": {"this_property": ["Our DFT code, r²SCAN single point with Bader charges (9 atoms, 8×8×8 k-mesh): 28 s on 4 vCPUs (Intel Xeon)."]}}